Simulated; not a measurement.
{"material": "amorphous SiO₂/largely crystalline HfO₂ with an oxide layer of 75% Tc and 25% Te", "family": "dipole layers between amorphous silica and largely crystalline hafnia", "design": {"dopant": "Te", "codopant": "Tc", "share": 75}, "added_cations_1e14_per_cm2": {"Tc": 5.44, "Te": 1.81}, "method": "Learned potentials made this structure. NEP89 quenched the two films, and PET-MAD relaxed them, and then, with every mass set to 25 u, melted the middle of the stack at 5000 K, held it at 3200 K for 4.5 ps, cooled it to 1400 K in 9 ps and then to 100 K, and relaxed it. r²SCAN at 500 eV (PAW, Γ point, dipole correction) then relaxed it for up to 12 steps, towards 0.12 eV/Å. Atoms tagged 0 stayed where the potentials put them, and those tagged 2 moved as one body. The undoped stacks' and crystalline oxides' values were calculated beforehand in the DFT code, with the same PAW files. A threshold shift is the vacuum step of a blank, which is the same stack with a layer of HfO₂, less this stack's. In trials with Tc alone, no chain of bonds joined the silica to the hafnia in 8 of 11 cells. The shift of such a cell is that of two separate faces with the oxide between them, and not of a bonded gate stack.", "check_against_measurements": "This method missed its check: for six elements, differences between mean shifts were 0.32 V off, where 0.25 was allowed and predicting no change gives 0.44. That supports a large change's direction, and not its size. The other quantities are unchecked. No measured shift was compared for Tc. No measured shift was compared for Te.", "limits": "There is no silicon channel, gate metal or fixed charge, and the layer was put at the interface by hand. The potentials have no explicit long-range electrostatics. PET-MAD's energies favour large dipoles more than r²SCAN's do, so it probably exaggerates differences between layers. The slab's free faces can set its gap. The melt's height is fixed by an assumed volume for each oxide, which the added thickness mostly repeats.", "note": "This is one small glass. Its step scatters from glass to glass by 0.6 to 1.2 V, depending on the layer, so only the mean of many is a prediction. A state's shares are as the DFT code divides it among the atoms, and another division would give other shares.", "zero_of_the_shifts": "The blank only adds HfO₂ to HfO₂, which should shift nothing, yet its vacuum step lies 0.26 ± 0.05 V from that of the stack with no layer, for an unknown cause. So the zero of these shifts is unsure by about that much, and those from the blank were mostly more negative than the measured ones.", "r2SCAN": {"vacuum_step_hafnia_less_silica_eV": -0.437, "slab_gap_eV": 1.481, "highest_filled_state_shares": {"O": 0.95, "Si": 0.0, "Hf": 0.04, "Te": 0.0, "Tc": 0.0}, "lowest_empty_state_shares": {"O": 0.49, "Si": 0.01, "Hf": 0.0, "Te": 0.04, "Tc": 0.46}, "threshold_shift_V": -1.025, "largest_force_left_eV_per_angstrom": 0.252, "dopants": {"Tc": {"effective_coordination_number": 3.98, "oxygen_bond_angstrom": 1.729, "share_of_its_oxygens_on_Si": 0.12, "share_of_its_oxygens_on_Hf": 0.35}, "Te": {"effective_coordination_number": 3.04, "oxygen_bond_angstrom": 1.906, "share_of_its_oxygens_on_Si": 0.17, "share_of_its_oxygens_on_Hf": 0.67}}, "Si_O_Si_bridges": 46, "oxygens_on_one_Si": 4, "O_O_bonds": 0}, "structure_from_the_learned_potentials": {"cell_angstrom": [10.5, 10.5, 32.0], "elements": "O Si O O O O O O O O O O O Si Si Si O O Si Si O O O O Si Si O Si Si O Si O Si O O O O Si O Si Si O O O Si O O O O O Si O O O O O O O Si O Si O Si O O Si Si Si Si O O O Hf O O Hf Hf O O O O O O O O O O O O Hf O O O Hf O Hf O O O O O O Hf O Hf O O Hf Hf Hf O O Hf O O O Hf Hf O O O O Hf O Hf Hf O Hf O Hf O Hf O O Hf Hf O O O Hf O O O Hf O Te O O O O Te O O Tc O Tc O O O O O O Tc O O O O O Tc Tc O O O O O Tc O", "tags": "011001110001000011001101111100011001001110000010100101100001111000110011111211222221112122211112112122211122112122221122112121221122211222111212111111111111111111111111111111111", "positions_angstrom": [[9.02, 7.674, 6.175], [7.626, 8.023, 13.302], [2.881, 6.788, 11.013], [6.569, 7.898, 8.785], [5.704, 0.952, 7.827], [2.904, 8.778, 12.672], [6.739, 6.696, 12.987], [2.053, 2.02, 9.636], [7.184, 9.766, 6.237], [5.627, 4.313, 5.609], [6.888, 3.154, 7.494], [1.501, 3.224, 11.776], [9.786, 10.264, 6.135], [10.114, 6.482, 6.513], [3.222, 9.884, 6.455], [6.782, 3.162, 5.866], [8.547, 5.629, 11.508], [1.25, 6.781, 13.248], [4.653, 4.762, 6.875], [9.652, 3.538, 6.15], [5.929, 6.086, 10.595], [0.366, 6.741, 10.638], [3.261, 10.345, 8.007], [5.742, 2.722, 9.886], [6.926, 5.585, 11.806], [1.803, 6.328, 9.886], [2.249, 9.914, 10.339], [9.442, 6.993, 11.388], [9.175, 4.836, 8.772], [6.327, 1.685, 5.375], [5.993, 0.391, 6.303], [7.084, 10.109, 10.203], [3.15, 10.029, 11.702], [0.166, 2.249, 6.008], [3.303, 5.57, 6.45], [9.181, 7.759, 12.836], [5.41, 5.811, 7.841], [2.508, 6.942, 6.867], [4.717, 10.069, 11.318], [5.709, 2.782, 11.515], [7.722, 8.843, 9.437], [2.224, 7.022, 8.46], [3.272, 8.268, 6.375], [9.987, 6.098, 8.105], [8.67, 9.215, 6.666], [1.891, 0.118, 5.834], [8.583, 7.973, 10.45], [4.352, 3.371, 7.711], [6.405, 1.408, 12.038], [10.084, 5.055, 5.703], [0.534, 0.724, 6.538], [10.144, 3.99, 9.933], [1.067, 7.062, 6.156], [2.655, 0.851, 12.458], [6.533, 4.048, 12.1], [8.748, 9.251, 8.287], [8.274, 3.358, 5.294], [9.363, 3.619, 7.733], [5.638, 2.512, 8.3], [4.177, 2.934, 12.013], [6.289, 10.354, 11.596], [3.531, 6.314, 13.661], [1.216, 3.406, 10.158], [4.597, 10.316, 5.735], [0.81, 0.624, 8.167], [6.348, 6.304, 9.041], [2.721, 2.459, 12.534], [2.695, 7.184, 12.563], [2.168, 0.381, 9.057], [7.698, 5.417, 9.036], [6.924, 9.352, 12.704], [2.014, 4.736, 9.639], [8.094, 3.398, 19.378], [4.128, 6.104, 22.732], [6.622, 4.526, 20.402], [1.964, 0.767, 26.274], [2.193, 9.905, 22.566], [2.89, 7.799, 18.52], [3.713, 7.165, 26.705], [3.713, 9.972, 26.646], [7.212, 9.974, 26.654], [7.214, 1.916, 26.704], [3.713, 4.723, 26.651], [7.247, 8.686, 23.096], [0.266, 5.952, 22.396], [3.917, 4.476, 20.782], [8.953, 4.77, 24.698], [7.255, 2.575, 17.616], [8.962, 7.491, 24.89], [8.962, 0.769, 26.276], [5.462, 10.018, 24.692], [3.791, 10.349, 17.894], [8.222, 5.058, 18.435], [6.806, 6.205, 19.258], [0.336, 8.969, 22.969], [1.963, 6.017, 26.278], [9.004, 3.893, 21.147], [3.76, 0.833, 22.772], [8.952, 10.018, 24.692], [8.711, 10.493, 18.058], [7.211, 4.725, 26.659], [5.462, 4.769, 24.697], [5.464, 0.768, 26.277], [5.954, 1.783, 15.195], [5.493, 4.492, 22.286], [6.792, 6.11, 22.602], [3.713, 1.913, 26.704], [0.214, 3.354, 25.178], [3.212, 2.364, 21.289], [10.372, 2.421, 21.574], [1.961, 4.765, 24.695], [9.998, 8.63, 16.487], [3.715, 8.603, 25.175], [1.964, 2.239, 24.886], [5.463, 7.49, 24.892], [1.96, 10.014, 24.691], [2.317, 5.153, 22.469], [8.976, 9.568, 22.5], [0.211, 9.973, 26.643], [0.214, 7.165, 26.704], [3.587, 3.56, 23.057], [0.242, 8.377, 20.254], [0.214, 8.602, 25.174], [6.966, 4.337, 15.405], [7.213, 3.359, 25.181], [3.654, 5.98, 19.398], [7.215, 7.167, 26.706], [3.714, 3.354, 25.177], [0.079, 3.515, 23.163], [8.631, 5.12, 22.644], [0.215, 1.914, 26.703], [8.962, 6.02, 26.281], [5.466, 2.241, 24.892], [7.215, 3.626, 23.098], [1.444, 3.21, 18.776], [5.464, 6.018, 26.282], [8.963, 2.242, 24.89], [0.212, 4.724, 26.649], [5.333, 7.139, 20.456], [5.448, 7.754, 22.342], [3.689, 8.646, 23.067], [1.963, 7.488, 24.888], [2.083, 6.518, 20.896], [7.213, 8.608, 25.178], [8.702, 2.2, 15.201], [3.253, 2.956, 15.859], [7.642, 8.256, 14.929], [10.09, 2.587, 19.363], [2.519, 2.769, 14.122], [5.292, 2.294, 21.432], [5.687, 0.75, 22.588], [8.876, 6.621, 21.065], [5.564, 9.783, 21.433], [7.6, 10.325, 19.3], [7.778, 7.658, 17.85], [0.16, 6.731, 20.618], [0.766, 4.786, 14.853], [5.251, 5.794, 18.222], [0.139, 5.821, 19.201], [7.35, 1.408, 19.982], [9.196, 6.138, 16.0], [8.263, 9.238, 20.539], [2.646, 9.516, 18.788], [2.42, 4.858, 18.408], [1.152, 10.011, 18.216], [9.139, 0.915, 22.094], [1.558, 3.677, 21.004], [2.765, 9.689, 20.554], [8.651, 7.67, 16.339], [1.972, 5.937, 14.828], [1.713, 7.092, 15.996], [1.509, 1.18, 21.85], [2.804, 1.97, 19.381], [1.646, 2.714, 16.765], [3.318, 4.844, 15.659], [7.232, 2.724, 15.833], [6.189, 9.718, 18.63]]}, "structure_after_r2SCAN": {"cell_angstrom": [10.5, 10.5, 32.0], "elements": "O Si O O O O O O O O O O O Si Si Si O O Si Si O O O O Si Si O Si Si O Si O Si O O O O Si O Si Si O O O Si O O O O O Si O O O O O O O Si O Si O Si O O Si Si Si Si O O O Hf O O Hf Hf O O O O O O O O O O O O Hf O O O Hf O Hf O O O O O O Hf O Hf O O Hf Hf Hf O O Hf O O O Hf Hf O O O O Hf O Hf Hf O Hf O Hf O Hf O O Hf Hf O O O Hf O O O Hf O Te O O O O Te O O Tc O Tc O O O O O O Tc O O O O O Tc Tc O O O O O Tc O", "tags": "011001110001000011001101111100011001001110000010100101100001111000110011111211222221112122211112112122211122112122221122112121221122211222111212111111111111111111111111111111111", "positions_angstrom": [[9.02, 7.674, 6.175], [7.675, 8.031, 13.296], [2.929, 6.792, 10.992], [6.569, 7.898, 8.785], [5.704, 0.952, 7.827], [2.843, 8.785, 12.664], [6.774, 6.724, 12.958], [2.06, 2.024, 9.618], [7.184, 9.766, 6.237], [5.627, 4.313, 5.609], [6.888, 3.154, 7.494], [1.506, 3.213, 11.772], [9.786, 10.264, 6.135], [10.114, 6.482, 6.513], [3.222, 9.884, 6.455], [6.782, 3.162, 5.866], [8.563, 5.624, 11.488], [1.403, 6.651, 13.288], [4.653, 4.762, 6.875], [9.652, 3.538, 6.15], [5.934, 6.082, 10.592], [0.4, 6.744, 10.649], [3.261, 10.345, 8.007], [5.745, 2.722, 9.886], [6.944, 5.592, 11.8], [1.831, 6.326, 9.892], [2.261, 9.936, 10.346], [9.463, 6.987, 11.376], [9.175, 4.836, 8.772], [6.327, 1.685, 5.375], [5.993, 0.391, 6.303], [7.084, 10.101, 10.209], [3.151, 10.033, 11.716], [0.166, 2.249, 6.008], [3.303, 5.57, 6.45], [9.227, 7.759, 12.816], [5.41, 5.811, 7.841], [2.508, 6.942, 6.867], [4.726, 10.026, 11.351], [5.702, 2.793, 11.52], [7.725, 8.838, 9.44], [2.224, 7.022, 8.46], [3.272, 8.268, 6.375], [9.987, 6.098, 8.105], [8.67, 9.215, 6.666], [1.891, 0.118, 5.834], [8.599, 7.959, 10.432], [4.352, 3.371, 7.711], [6.374, 1.407, 12.043], [10.084, 5.055, 5.703], [0.534, 0.724, 6.538], [10.161, 3.992, 9.922], [1.067, 7.062, 6.156], [2.695, 0.867, 12.477], [6.543, 4.055, 12.098], [8.748, 9.251, 8.287], [8.274, 3.358, 5.294], [9.363, 3.619, 7.733], [5.638, 2.512, 8.3], [4.168, 2.965, 11.997], [6.295, 10.349, 11.604], [3.738, 6.41, 13.608], [1.23, 3.404, 10.16], [4.597, 10.316, 5.735], [0.81, 0.624, 8.167], [6.348, 6.304, 9.041], [2.727, 2.476, 12.553], [2.772, 7.177, 12.551], [2.168, 0.381, 9.057], [7.698, 5.417, 9.036], [6.969, 9.368, 12.709], [2.033, 4.734, 9.645], [8.034, 3.811, 19.291], [4.059, 6.653, 22.598], [6.599, 5.005, 20.31], [1.898, 1.339, 26.158], [2.135, 10.469, 22.471], [3.044, 8.342, 18.388], [3.647, 7.738, 26.59], [3.647, 10.544, 26.531], [7.146, 10.546, 26.539], [7.149, 2.488, 26.589], [3.648, 5.295, 26.536], [7.181, 9.256, 22.976], [0.195, 6.523, 22.221], [3.914, 4.987, 20.653], [8.888, 5.342, 24.582], [7.302, 3.062, 17.35], [8.896, 8.063, 24.775], [8.897, 1.341, 26.161], [5.396, 10.59, 24.577], [3.956, 10.931, 17.978], [8.172, 5.438, 18.314], [6.875, 6.675, 19.2], [0.261, 9.553, 22.81], [1.898, 6.589, 26.163], [8.936, 4.368, 21.031], [3.73, 1.371, 22.632], [8.887, 10.59, 24.577], [8.696, 10.857, 17.855], [7.146, 5.297, 26.544], [5.397, 5.341, 24.582], [5.399, 1.34, 26.162], [5.571, 2.79, 15.076], [5.455, 5.044, 22.175], [6.768, 6.657, 22.485], [3.647, 2.486, 26.589], [0.148, 3.926, 25.063], [3.188, 2.915, 21.145], [10.346, 2.958, 21.462], [1.895, 5.337, 24.58], [10.14, 9.026, 16.252], [3.65, 9.175, 25.06], [1.898, 2.811, 24.771], [5.398, 8.062, 24.777], [1.895, 10.586, 24.576], [2.258, 5.697, 22.358], [8.903, 10.185, 22.444], [0.145, 10.545, 26.528], [0.148, 7.738, 26.589], [3.52, 4.111, 22.93], [0.194, 8.649, 19.746], [0.148, 9.174, 25.059], [7.196, 5.056, 15.36], [7.148, 3.931, 25.066], [3.719, 6.475, 19.258], [7.149, 7.739, 26.591], [3.648, 3.926, 25.062], [-0.011, 4.094, 23.04], [8.596, 5.628, 22.509], [0.149, 2.486, 26.588], [8.896, 6.592, 26.166], [5.4, 2.813, 24.777], [7.163, 4.168, 22.984], [1.362, 3.846, 18.678], [5.399, 6.59, 26.167], [8.898, 2.814, 24.775], [0.146, 5.296, 26.534], [5.347, 7.621, 20.365], [5.398, 8.293, 22.23], [3.626, 9.205, 22.946], [1.898, 8.06, 24.773], [2.022, 6.981, 20.699], [7.147, 9.18, 25.063], [8.338, 2.625, 14.765], [3.204, 2.934, 15.896], [7.732, 8.262, 14.921], [10.037, 3.058, 19.282], [2.516, 2.827, 14.131], [5.274, 2.813, 21.317], [5.646, 1.268, 22.446], [8.817, 7.026, 20.768], [5.504, 10.308, 21.288], [7.609, 10.689, 19.116], [8.052, 8.043, 17.818], [0.123, 7.089, 20.366], [0.954, 5.008, 15.122], [5.325, 6.292, 18.124], [0.157, 5.96, 19.085], [7.206, 1.794, 19.669], [9.556, 6.422, 16.162], [8.368, 9.787, 20.438], [2.72, 10.033, 18.676], [2.484, 5.391, 18.221], [1.299, 10.492, 17.922], [9.052, 1.509, 21.964], [1.526, 4.231, 20.906], [2.606, 10.175, 20.433], [8.889, 7.932, 16.302], [2.29, 5.988, 14.899], [2.179, 7.27, 15.948], [1.48, 1.734, 21.739], [2.73, 2.576, 19.242], [1.549, 3.141, 16.709], [3.576, 4.798, 15.598], [7.111, 3.392, 15.627], [6.27, 9.86, 18.538]]}, "run_times": ["melt and quench of 2 cells with the learned potential PET-MAD, 64 runs (177 atoms): 2,347 to 5,969 s each on 4 vCPUs (AMD EPYC, Intel Xeon).", "r²SCAN relaxation, 125 runs (177 atoms): 145 to 1,381 s each on 16 vCPUs (AMD EPYC, Intel Xeon).", "HSE06 single point, 3 runs (177 atoms): 746 to 1,164 s each on 16 vCPUs (AMD EPYC)."]}